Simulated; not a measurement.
{"property": "migration barrier of a dopant or an impurity", "host": "SnO2", "host_structure": "rutile", "guest": "W", "defect": "interstitial W", "charge": 3, "unpaired_electrons": 1, "choice_of_charge": "A rough first look in r²SCAN tried the charges +6, +5, +4, +3 and +2, and set aside +2, for which it had no lowest form that held its carriers. This one was taken as the lowest of the rest over part of the gap. It needn't be the stable one at a given Fermi level.", "definition": "The highest point of the lowest path that was found on which the guest can travel without end in at least one direction, counted from the defect's lowest form (a form is a relaxed local minimum), at a fixed charge and spin. As for diffusion in equilibrium, the path needn't pass through that form, though a guest that starts there has to get out of it first. The guest may take a host atom's site while that atom stays beside it (within 3.3 Å for the lowest form, unless the path has a lower one, and about 4.7 Å on the way, or 0.3 Å more in the larger cell). It leaves out the energy to form the defect, and any trapping at others.", "method": "Plane-wave PAW DFT in our DFT code, on the host's r²SCAN lattice, with the supercell fixed and all atoms free. Forms were relaxed from many starts and joined by climbing-image elastic bands, in r²SCAN at 420 eV, in 72 sites with one mean-value k-point. The search then went on from its low forms and hops in 270 sites with one mean-value k-point. In all it took 127 relaxations and 96 bands in r²SCAN. r²SCAN's barrier is from single points on the deciding structures, at 520 eV with 2×2×2 k-points. HSE06's adds to each of those the change from r²SCAN to HSE06 in the 72-site cell, where both relaxed the forms and the bands. HSE06 had no search of its own. The number of unpaired electrons was held, and a path on which it changes could be lower. A charged cell has a uniform background, and no correction, which would nearly cancel in a barrier. There is no zero-point, thermal, spin–orbit or added dispersion term.", "known_errors": "Against measured barriers of interstitials, r²SCAN missed 13 in covalent semiconductors, mostly silicon, by 0.11 eV on average (at worst 0.75 too low); 5 of H, Li and He in TiO₂, SnO₂ and In₂O₃ by 0.42 eV on average (at worst 1.15 too low); and 10 loosely measured ones, most in nitrides, by 0.43 eV on average (at worst 1.15 too low). HSE06 did about as well. None was of a halogen or in HfO₂, ZrO₂ or Al₂O₃, and a measured barrier can include trapping or be along a harder direction. The search can miss a lower form or path. A second one, with other random starts and twice the effort, moved 3 of 97 barriers by over 0.1 eV. VASP, on the same structures, came within 0.02 eV of 18 r²SCAN barriers of closed-shell defects in hosts with a gap, on average, and 0.11 at worst.", "doubts": ["Some of these results are doubtful; see the notes after them."], "migration_barrier_eV": {"r2SCAN": 1.5, "HSE06": 1.64}, "r2SCAN_barrier_is_for_travel": "within the (0 0 1) plane", "directions": {"about": "These are r²SCAN's as relaxed, and those by extent count from form A. Directions and planes are in the conventional cell, and stand for their equivalents, which together may span more dimensions than one path does. All but the lowest had a lighter search, and so are upper bounds.", "r2SCAN_barriers_by_extent_of_travel_eV": {"within the (0 0 1) plane": 1.51}}, "path": {"about": "Structures and energies here are r²SCAN's as relaxed, before the final single points, and energies count from form A. A letter stands for all of a form's copies by symmetry, and a hop may be taken either way. Up to five of the lowest forms are listed, with those on the path. Other atoms than those named may lie well off their sites.", "forms": {"A": {"r2SCAN_energy_eV": 0.0, "is": "W on a site of Sn, with a displaced Sn atom 3.5 Å from it. Nearest to the guest are 6 O at 1.94 to 1.96 Å."}, "B": {"r2SCAN_energy_eV": 0.13, "is": "W on a site of Sn, with a displaced Sn atom 4.7 Å from it. Nearest to the guest are 6 O at 1.92 to 2.01 Å."}, "C": {"r2SCAN_energy_eV": 0.36, "is": "W between the sites. Nearest to the guest are 4 O at 1.83 to 2.07 Å."}, "D": {"r2SCAN_energy_eV": 0.73, "is": "W on a site of Sn, with a displaced Sn atom 3.1 Å from it. Nearest to the guest are 6 O at 1.85 to 2.16 Å."}, "E": {"r2SCAN_energy_eV": 0.82, "is": "W on a site of Sn, with a displaced Sn atom 3.1 Å from it. Nearest to the guest are 6 O at 1.83 to 2.15 Å."}, "F": {"r2SCAN_energy_eV": 1.03, "is": "W on a site of Sn, with a displaced Sn atom 3.1 Å from it. Nearest to the guest are 6 O at 1.86 to 2.06 Å."}, "G": {"r2SCAN_energy_eV": 1.25, "is": "W 0.4 Å from a site of Sn, with a displaced Sn atom 2.7 Å from it. Nearest to the guest are 3 O at 1.88 to 1.90 Å and 2 O at 2.23 to 2.24 Å."}}, "hops": [{"hop": 1, "between": ["C", "G"], "largest_moves": "Sn by 1.4 Å and W by 1.2 Å", "r2SCAN_energies_along_it_eV": [0.36, 0.42, 0.72, 1.27, 1.33, 1.49, 1.5, 1.38, 1.26]}, {"hop": 2, "between": ["G", "B"], "largest_moves": "Sn by 2.0 Å and Sn by 1.1 Å", "r2SCAN_energies_along_it_eV": [1.26, 1.51, 1.47, 1.26, 0.83, 0.78, 0.45, 0.13], "is_the_highest": true, "its_moments_or_occupations_change_on_the_way": true}, {"hop": 3, "between": ["D", "B"], "largest_moves": "Sn by 1.5 Å, Sn by 1.1 Å and Sn by 1.1 Å", "r2SCAN_energies_along_it_eV": [0.73, 0.81, 0.81, 0.85, 0.76, 0.34, 0.13]}, {"hop": 4, "between": ["F", "D"], "largest_moves": "O by 0.7 Å", "r2SCAN_energies_along_it_eV": [1.03, 1.17, 0.97, 0.77, 0.73]}, {"hop": 5, "between": ["F", "A"], "largest_moves": "Sn by 1.6 Å and Sn by 1.1 Å", "r2SCAN_energies_along_it_eV": [1.03, 1.26, 1.07, 0.57, 0.17, 0.0]}, {"hop": 6, "between": ["C", "C"], "largest_moves": "W by 1.5 Å", "r2SCAN_energies_along_it_eV": [0.36, 0.42, 0.76, 1.31, 0.54, 0.36]}], "a_sequence_of_hops_that_repeats": [1, 2, 3, 4, 5, 5, 4, 3, 2, 1, 6], "at_the_highest_saddle": "Nearest to the guest are 3 O at 1.85 to 1.92 Å and 1 O at 2.12 Å.", "in_HSE06": "Its value is from another path than this one, which comes close in r²SCAN."}, "r2SCAN_as_relaxed_by_sites_in_the_supercell_eV": {"72": 1.26, "270": 1.51, "72, for the larger cell's form and saddle": 1.15}, "structures": {"about": "The cells are the host's r²SCAN ones. The atoms are those within 4.5 Å of the guest, in Å from it, as r²SCAN relaxed them. The saddle needn't lie beside the lowest form.", "space_group": "P4_2/mnm (136)", "conventional_cell_ang": [[4.76, 0.0, 0.0], [0.0, 4.76, 0.0], [0.0, 0.0, 3.2]], "supercell_ang": [[14.28, 0.0, 0.0], [0.0, 14.28, 0.0], [0.0, 0.0, 16.002]], "lowest_form": ["W 0.00 0.00 0.00", "O 1.01 0.98 1.34", "O -1.01 -0.97 1.34", "O -0.90 -0.89 -1.48", "O 0.90 0.89 -1.48", "O 1.37 -1.39 0.09", "O -1.37 1.40 0.09", "Sn 0.00 0.00 -3.17", "Sn 1.29 0.28 3.27", "Sn -1.29 -0.28 3.27", "O 3.35 1.53 0.06", "O -3.35 -1.53 0.06", "O -1.47 -3.38 0.01", "O 1.47 3.38 0.01", "Sn 2.37 -2.38 -1.55", "Sn -2.37 2.38 -1.55", "O 1.44 -1.44 -3.12", "O -1.44 1.45 -3.12", "Sn 2.41 2.41 -1.56", "Sn -2.41 -2.40 -1.56", "Sn -2.43 -2.57 1.57", "Sn 2.43 2.57 1.57", "Sn 2.47 -2.53 1.66", "Sn -2.47 2.53 1.66", "O 1.56 -1.66 3.28", "O -1.56 1.67 3.28", "O 3.79 -0.90 -1.50", "O -3.79 0.90 -1.50", "O 0.92 -3.82 -1.51", "O -0.92 3.82 -1.51", "O 3.77 -0.91 1.68", "O -3.77 0.91 1.68", "O 0.92 -3.85 1.65", "O -0.92 3.85 1.65"], "highest_saddle": ["W 0.00 0.00 0.00", "O -1.09 1.49 0.11", "O -0.58 -0.94 -1.56", "O -0.54 -0.88 1.62", "O 1.23 0.85 -1.50", "O 1.32 1.11 1.86", "O 1.72 -1.87 0.08", "Sn 2.51 -0.01 0.52", "Sn 0.39 -0.03 -3.19", "O -2.89 -1.46 0.08", "Sn 0.38 0.00 3.33", "O -1.07 -3.32 0.08", "Sn -2.05 -2.46 -1.53", "Sn -2.07 2.42 -1.56", "O -1.09 1.43 -3.10", "Sn -2.03 -2.44 1.68", "Sn -2.06 2.43 1.74", "O -1.11 1.43 3.28", "O 1.81 3.30 0.09", "O -3.46 0.91 -1.50", "O 1.85 -1.52 -3.08", "O -3.46 0.92 1.67", "O 1.85 -1.51 3.17", "Sn 2.72 2.47 -1.55", "O 3.73 1.52 0.12", "Sn 2.78 -2.58 -1.56", "O -0.56 3.80 -1.51", "O -0.55 3.81 1.71", "Sn 2.71 2.69 1.81", "Sn 2.77 -2.75 1.72", "O 4.06 -0.83 -1.33", "Sn -4.39 -0.03 0.09", "O -2.93 3.29 0.09", "O 4.06 -0.87 1.55", "O 1.31 -3.98 -1.53"]}, "notes_on_the_results": {"doubts": ["r²SCAN's barrier changed by +0.36 eV from the smaller supercell to the larger, so it may not be converged in the cell's size.", "In r²SCAN, at the lowest form, a mostly filled level lies 0.40 eV above the host's conduction edge, so with that method's gap the defect may not hold this charge there."]}, "warnings_in_any_run_including_those_set_aside": {"cutoff_below_recommended": "The cutoff of 420 eV is below the recommended 500 eV.", "changed_spin": "The magnetic moment of an atom or the cell changed by 0.1 Bohr magnetons between two SCF runs.", "changed_orbitals": "An atom's p, d or f electrons moved to other orbitals or atoms between two SCF runs.", "lost_moment": "At the first end point: An atom or the cell lost its initial magnetic moment.", "changed_order": "The magnetic order differs from the initial order or from that of an earlier SCF run.", "neb_electronic_states": "The barrier may be based on energies from two different electronic states.", "neb_end_point": "The last end point has a residual force of 0.059 eV/Å, so the barrier from this end point is underestimated.", "gap_may_close": "At the last end point: The band gap may be spurious or overestimated because this calculation uses exact exchange with too few k-points."}, "run_times": ["a first look at one charge, with several r²SCAN relaxations side by side, in our DFT code (73 atoms): 501 s on 16 vCPUs (AMD EPYC).", "a stretch of the search, which is many r²SCAN relaxations and elastic bands, in our DFT code, 3 runs (73 atoms): 5,747 to 6,927 s each on 16 vCPUs (AMD EPYC).", "r²SCAN single point, in our DFT code, 2 runs (73 atoms): 15 to 19 s each on 16 vCPUs (AMD EPYC).", "a stretch of the search, which is many r²SCAN relaxations and elastic bands, in our DFT code, 5 runs (271 atoms): 6,388 to 9,594 s each on 32 vCPUs (AMD EPYC).", "r²SCAN single point, at the higher cutoff and on the finer mesh, in our DFT code, 6 runs (271 atoms): 655 to 850 s each on 16 vCPUs (AMD EPYC).", "relaxations in r²SCAN and then in HSE06, in our DFT code, 2 runs (73 atoms): 173 to 200 s each on 16 vCPUs (AMD EPYC).", "elastic bands in r²SCAN and then in HSE06, with their ends' relaxations, in our DFT code, 4 runs (73 atoms): 842 to 2,744 s each on 16 vCPUs (AMD EPYC).", "HSE06 single point, in our DFT code (73 atoms): 83 s on 16 vCPUs (AMD EPYC)."]}